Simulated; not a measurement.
{"formula": "Sr5As2OSe", "space_group": "Cmc2_1", "property": "Bader charges", "method": {"name": "r²SCAN+rVV10, with Bader's analysis of the density", "program": "our DFT code", "known_error": "In our tests on over 100 crystals, our DFT code's and VASP's mean charges of an element differed by 0.01 e in the median, and by about 0.3 e at most, in perchlorates, where our DFT code's match a calculation with all the electrons."}, "notes": ["Sites are numbered by element in the order of the structure's list, and are given only where an element's atoms differ by 0.05 e or more.", "A Bader charge is not an oxidation state: in a salt it's usually smaller, and in an alloy it also counts how the atoms share the space.", "Our own script averages the atoms' charges, and gives any maximum of the density on a bond between two like atoms of a non-metal or metalloid to those atoms.", "The remaining notes are on the crystal's structure and ground state.", "The gap in r²SCAN+rVV10 is typically 20 to 30% too narrow, by our tests."], "structure": {"cell": {"a": 4.488, "b": 17.719, "c": 12.851}, "sites": [["Sr", "4a", 0, 0.0185, 0], ["Sr", "4a", 0, 0.1431, 0.2419], ["Sr", "4a", 0, 0.1611, 0.6039], ["Sr", "4a", 0, 0.2162, 0.9247], ["Sr", "4a", 0, 0.4839, 0.2305], ["As", "4a", 0, 0.3572, 0.568], ["As", "4a", 0, 0.3953, 0.9257], ["O", "4a", 0, 0.0269, 0.6698], ["Se", "4a", 0, 0.3125, 0.2622]], "relaxed_in": "r²SCAN+rVV10", "starting_structure": "a calculated one from the Alexandria database"}, "values": {"mean_charges_e": {"Sr": 1.43, "As": -2.05, "O": -1.52, "Se": -1.52}, "charges_of_unlike_sites_e": {"Sr1": 1.4, "Sr2": 1.42, "Sr3": 1.45, "Sr4": 1.4, "Sr5": 1.46}, "mean_basin_volumes_Å3": {"Sr": 20.6, "As": 46.4, "O": 18.9, "Se": 40.6}}, "ground_state": {"method": "r²SCAN+rVV10", "program": "our DFT code", "energy_above_hull_meV_per_atom": 86, "magnetic_order": "none"}, "run_times": {"this_property": ["Our DFT code, r²SCAN+rVV10 single point with Bader charges (18 atoms, 96 k-points): 29 s on 16 vCPUs (AMD EPYC)."]}}